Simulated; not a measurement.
{"formula": "Y2ZnGa3", "space_group": "Imm2", "property": "orbital make-up of the electronic states", "method": {"name": "r²SCAN, with Löwdin's projections of the states", "program": "our DFT code", "known_error": "In our tests on 61 crystals, our DFT code and VASP agreed within 0.05 eV on a centre and 1 point on a share nine times in ten, but another choice of orbitals often changes a share by 10 to 60% of itself, and typically moves a centre by 0.1 eV, or by 0.3 for an early metal's d and 0.7 for a metal's p."}, "notes": ["Our DFT code projects the states on free atoms' orbitals, made orthogonal by Löwdin's method, and our own script averages over energy, so counts and shares are approximate.", "A shell's centre is the mean energy of the middle 80% of its filled states, over all its element's atoms, and its marks are the means around their 10% and 90% points. Its count includes its share of the bonds, so a formally empty shell has one too.", "In our tests against measurement (in arXiv:1505.05245 and arXiv:2007.11150), r²SCAN put the d states of Zn and Cd 1.6 to 3.2 eV too high.", "Energies are from the Fermi level, and states are counted down to −17 eV. A shell may have gaps between its marks, so its centre is a mean and needn't be a level. Weight in a distant band can pull a mark far out, and the centre too.", "Densities of states are of both spins, and are converged to about 5%, except beside narrow peaks and in dips. Those at the Fermi level are averaged over about 0.1 eV, so beside a steep edge they take in its tail.", "The rest of the states lies in shells that aren't named, such as most elements' outer s, or in no orbital, as between the atoms. Most metals' empty p shells aren't projected on, so their neighbours' counts and shares take in part of that weight.", "The d shell of Y is wide enough to take in part of the neighbours' states, so its weight in the filled states and at the Fermi level can be too high."], "structure": {"cell": {"a": 4.315, "b": 7.521, "c": 7.463}, "sites": [["Y", "4d", 0, 0.2495, 0], ["Zn", "2a", 0, 0, 0.3315], ["Ga", "2a", 0, 0, 0.6635], ["Ga", "2b", 0, 0.5, 0.3348], ["Ga", "2b", 0, 0.5, 0.6699]], "relaxed_in": "r²SCAN", "starting_structure": "a calculated one from the Alexandria database"}, "values": {"filled_shells": {"Y 4d": {"electrons_per_atom": 2.2, "centre_eV": -2.14, "lower_mark_eV": -6.8, "upper_mark_eV": -0.2}, "Zn 3d": {"electrons_per_atom": 9.9, "centre_eV": -7.58, "lower_mark_eV": -7.9, "upper_mark_eV": -7.3}, "Ga 4s": {"electrons_per_atom": 1.1, "centre_eV": -7.01, "lower_mark_eV": -9.1, "upper_mark_eV": -3.3}, "Ga 4p": {"electrons_per_atom": 2.5, "centre_eV": -2.73, "lower_mark_eV": -6.9, "upper_mark_eV": -0.7}}, "states_at_the_fermi_level_per_eV_per_atom": 0.49, "mean_states_per_eV_per_atom_in_ranges_from_the_fermi_level": {"−1.5 to 0 eV": 0.51, "−0.3 to 0 eV": 0.51, "0 to 0.3 eV": 0.43, "0 to 1.5 eV": 0.35}, "shares_at_the_fermi_level_percent": {"Y 4d": 64, "Ga 4p": 27, "Ga 4s": 1, "Zn 3d": 1, "the rest": 7}, "states_at_the_fermi_level_per_eV_per_atom_of_its_element": {"Y 4d": 0.93, "Zn 3d": 0.017, "Ga 4s": 0.014, "Ga 4p": 0.26}}, "ground_state": {"method": "r²SCAN", "program": "our DFT code", "energy_above_hull_meV_per_atom": 28, "magnetic_order": "none"}, "notes_on_the_results": {"notes": ["Within 1.5 eV of the Fermi level the density of states, per eV and atom and averaged over about 0.1 eV, is highest (0.61) at −1.15 eV. It stays above half of that from −2.88 to +1.08 eV, which reaches beyond those 1.5 eV. Within 1.5 eV of the Fermi level it is lowest (0.14) at +1.40 eV."]}, "run_times": {"this_property": ["Our DFT code, r²SCAN single point with density of states (6 atoms, 10×10×10 k-mesh, 18×18×18 k-mesh for the density of states): 43 s on 16 vCPUs (AMD EPYC)."]}}